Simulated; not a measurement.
{"formula": "LaIrAs2", "space_group": "Cmcm", "property": "Bader charges", "method": {"name": "r²SCAN, with Bader's analysis of the density", "program": "our DFT code", "known_error": "In our tests on over 100 crystals, our DFT code's and VASP's mean charges of an element differed by 0.01 e in the median, and by about 0.3 e at most, in perchlorates, where our DFT code's match a calculation with all the electrons."}, "notes": ["Sites are numbered by element in the order of the structure's list, and are given only where an element's atoms differ by 0.05 e or more.", "A Bader charge is not an oxidation state: in a salt it's usually smaller, and in an alloy it also counts how the atoms share the space.", "Our own script averages the atoms' charges, and gives any maximum of the density on a bond between two like atoms of a non-metal or metalloid to those atoms.", "Electrons between the atoms, as in an electride, count as an atom's unless the density has a maximum there.", "The values leave out spin–orbit coupling."], "values": {"mean_charges_e": {"La": 1.63, "Ir": -0.77, "As": -0.43}, "charges_of_unlike_sites_e": {"As1": -0.71, "As2": -0.14}, "mean_basin_volumes_Å3": {"La": 21.8, "Ir": 20.9, "As": 20.6}}, "structure": {"cell": {"a": 4.421, "b": 16.457, "c": 4.61}, "sites": [["La", "4c", 0, 0.1086, 0.25], ["Ir", "4c", 0, 0.3138, 0.25], ["As", "4c", 0, 0.4632, 0.25], ["As", "4c", 0, 0.7472, 0.25]], "relaxed_in": "r²SCAN", "starting_structure": "a calculated one from the Alexandria database"}, "ground_state": {"method": "r²SCAN", "program": "our DFT code", "energy_above_hull_meV_per_atom": 80, "magnetic_order": "none"}, "run_times": {"this_property": ["Our DFT code, r²SCAN single point with Bader charges (8 atoms, 540 k-points): 19 s on 4 vCPUs (AMD EPYC)."]}}